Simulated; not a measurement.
{"formula": "SrMgAg2Zn2", "space_group": "P-3m1", "property": "orbital make-up of the electronic states", "method": {"name": "r²SCAN, with Löwdin's projections of the states", "program": "our DFT code", "known_error": "In our tests on 61 crystals, our DFT code and VASP agreed within 0.05 eV on a centre and 1 point on a share nine times in ten, but another choice of orbitals often changes a share by 10 to 60% of itself, and typically moves a centre by 0.1 eV, or by 0.3 for an early metal's d and 0.7 for a metal's p."}, "notes": ["Our DFT code projects the states on free atoms' orbitals, made orthogonal by Löwdin's method, and our own script averages over energy, so counts and shares are approximate.", "A shell's centre is the mean energy of the middle 80% of its filled states, over all its element's atoms, and its marks are the means around their 10% and 90% points. Its count includes its share of the bonds, so a formally empty shell has one too.", "In our tests against measurement (in arXiv:1505.05245 and arXiv:2007.11150), r²SCAN put the d states of Zn and Cd 1.6 to 3.2 eV too high.", "Energies are from the Fermi level, and states are counted down to −12 eV, or −17 for Zn 3d. A shell may have gaps between its marks, so its centre is a mean and needn't be a level. Weight in a distant band can pull a mark far out, and the centre too.", "Densities of states are of both spins, and are converged to about 5%, except beside narrow peaks and in dips. Those at the Fermi level are averaged over about 0.1 eV, so beside a steep edge they take in its tail.", "The empty d shell of Sr is projected on for the shares, and not for the counts.", "The d shell of Sr is wide enough to take in part of the neighbours' states, so its weight at the Fermi level can be too high."], "caution": "Some of these results are doubtful; see the notes after them.", "structure": {"cell": {"a": 4.528, "c": 7.33}, "sites": [["Sr", "1a", 0, 0, 0], ["Mg", "1b", 0, 0, 0.5], ["Ag", "2d", "1/3", "2/3", 0.3142], ["Zn", "2d", "1/3", "2/3", 0.6931]], "relaxed_in": "r²SCAN", "starting_structure": "a calculated one from the Alexandria database"}, "values": {"filled_shells": {"Ag 4d": {"electrons_per_atom": 9.9, "centre_eV": -5.18, "lower_mark_eV": -6.2, "upper_mark_eV": -4.6}, "Zn 3d": {"electrons_per_atom": 10.0, "centre_eV": -7.46, "lower_mark_eV": -7.6, "upper_mark_eV": -7.0}}, "states_at_the_fermi_level_per_eV_per_atom": 0.4, "mean_states_per_eV_per_atom_in_ranges_from_the_fermi_level": {"−1.5 to 0 eV": 0.36, "−0.3 to 0 eV": 0.42, "0 to 0.3 eV": 0.39, "0 to 1.5 eV": 0.41}, "shares_at_the_fermi_level_percent": {"Sr 4d": 24, "Ag 4d": 3, "the rest": 73}, "states_at_the_fermi_level_per_eV_per_atom_of_its_element": {"Sr 4d": 0.59, "Ag 4d": 0.03, "Zn 3d": 0.004}}, "ground_state": {"method": "r²SCAN", "program": "our DFT code", "energy_above_hull_meV_per_atom": 24, "magnetic_order": "none"}, "notes_on_the_results": {"notes": ["Within 1.5 eV of the Fermi level the density of states, per eV and atom and averaged over about 0.1 eV, is highest (0.43) at −0.40 eV. Within 1.5 eV of the Fermi level it is lowest (0.28) at the lower end of that range.", "The rest of the states lies in shells that aren't named, such as most elements' outer s, or in no orbital, as between the atoms. At the Fermi level it is so large that the named shells are a poor description. Most metals' empty p shells aren't projected on, so their neighbours' counts and shares take in part of that weight."]}, "run_times": {"this_property": ["Our DFT code, r²SCAN single point with density of states, 2 runs (6 atoms, 405 k-points, 2,601-point k-mesh for the density of states): 11 to 13 s each on 16 vCPUs (AMD EPYC).", "Of these, the runs added for the analysis of the shells (methods run: r²SCAN) used 2.9 vCPU-minutes.", "Of these, the runs added for the analysis of the Fermi level (methods run: r²SCAN) used 3.5 vCPU-minutes.", "A calculation may also rest on runs that weren't added for it."]}}